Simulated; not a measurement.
{"formula": "In2O3", "space_group": "Ia-3", "property": "point defect", "of": {"defect": "Na on In's site", "site": ["In", "24d", 0.2839, 0, 0.25]}, "method": {"name": "r²SCAN supercell at one k-point, searched from several starting structures in PBEsol, corrected for its size, and set against HSE06's band edges, with the energies of the states that are stable or nearly so from a larger supercell of 160 atoms", "program": "VASP 6.6.1, with our DFT code for the band edges and the permittivity, and pydefect 0.10.1 for the correction", "known_error": "This sort of defect wasn't checked systematically, but donors' levels deeper than 0.1 eV were 0.4 eV from measured ones on average, and anion vacancies' 0.6 eV, and localised holes were up to 0.8 eV too deep; formation energies were 0.5 eV off for Schottky and Frenkel pairs, nearly all in halides, and a like calculation of neutral oxygen vacancies was 0.8 eV off; those tests had no larger supercell."}, "notes": ["O₂ is taken as no richer than at 1000 K and 1 bar, and all else is at 0 K.", "The remaining notes are on the crystal's structure and ground state.", "The gap of an oxide of Zn, Cd, In or tetravalent Sn in r²SCAN is often half the real one."], "caution": "Some of these results are doubtful; see the notes after them.", "values": {"host_band_gap_eV": 2.6, "stable_charges": [0, -1, -2], "further_charges_may_be_stable": true, "transition_levels": [{"charges": "0/-1", "above_valence_band_eV": 1.39, "below_conduction_band_eV": 1.2}, {"charges": "-1/-2", "above_valence_band_eV": 1.58, "below_conduction_band_eV": 1.01, "kind": "hole localised at the defect"}], "formation_energy_with_fermi_level_at_valence_band_top_eV": {"0": 3.53, "-1": 4.93, "-2": 6.51}, "formation_energy_with_fermi_level_in_mid_gap_eV": 3.53, "growth_for_these_energies": {"favours_the_defect": "most", "chemical_potentials_from_elements_at_0_K_eV": {"Na": -2.34, "In": -2.98}, "in_equilibrium_with": ["O₂ gas at 1000 K and 1 bar", "solid NaInO₂ from the Materials Project"]}, "unpaired_electrons": {"0": 0, "-1": 1, "-2": 0}, "capture_of_a_carrier": {"charge_before": -1, "captures": "electron", "zero_phonon_line_eV": 1.01, "relaxation_energy_eV": 0.85, "mean_phonon_energy_meV": 45, "huang_rhys_factor": 18.9, "classical_barrier_to_nonradiative_capture_eV": 0.01, "emission_peak_if_radiative_eV": null, "emission_width_at_300_K_eV": null}}, "structure": {"cell": {"a": 10.158}, "sites": [["In", "8a", 0, 0, 0], ["In", "24d", 0.2839, 0, 0.25], ["O", "48e", 0.0954, 0.1402, 0.6321]], "relaxed_in": "r²SCAN", "starting_structure": "a measured one from the Crystallography Open Database"}, "ground_state": {"method": "r²SCAN", "program": "our DFT code", "energy_above_hull_meV_per_atom": 0, "magnetic_order": "none"}, "notes_on_the_results": {"notes": ["Charges from +4 to −2 were calculated, in a supercell of 80 atoms whose images lie 10.2 Å apart. There, at one mean-value k-point, away from Γ, VASP relaxed 83 defect structures with PBEsol, and then, with r²SCAN, the best at each charge that the defect held. A relaxation stops, often at its first step in the second functional, once it is predicted to gain under 4 meV more in the first or 8 meV in the second, and that gain is counted. One that runs out of steps may have up to 50 meV left. The size correction (after Kumagai and Oba) uses a static permittivity of 10.5. Each of two sites of In had its own search through the charges. The numbers here are for the site In2, on which the defect costs least in PBEsol at a charge of −2.", "Aligned by the mean electrostatic potential, HSE06's valence-band top lies 0.72 eV below r²SCAN's, and its conduction-band bottom 0.21 eV above r²SCAN's, whose gap is 1.66 eV with the supercell's settings. Unless it is said below, a deep level stays put while those edges move, so its depth changes by that edge's shift.", "With r²SCAN, VASP also relaxed the states that are stable or nearly so in a larger supercell, of 160 atoms whose images lie 14.4 Å apart, and corrected them likewise. That changed their energies by −0.03 eV at 0, +0.08 eV at −1 with the hole trapped, −0.05 eV at −1 with the hole trapped in another way and +0.01 eV at −2. The results include those changes, while the structures, the relaxation that follows a capture and any other state's energy are the first cell's. Counting from the valence-band top, the first cell alone gave (0/−1) unsettled at 1.35 eV; (−1/−2) at 1.60 eV.", "At the level (−1/−2) the hole is localised on a single O (one with 3 In and 1 Na neighbours). Its energy is taken from the orbital that it empties, in the distorted cell with that orbital filled, since r²SCAN would spread it out, and moves with the valence-band top from r²SCAN to HSE06.", "At a charge of −2, it has 6 O at 2.22 to 2.39 Å, where In had 6 O at 2.14 to 2.23 Å. At a charge of 0, it has 6 O at 2.21 to 2.27 Å, where In had 6 O at 2.14 to 2.23 Å, and 2 O atoms have moved 0.8 Å off their sites, and two O have formed a bond of 1.52 Å. At a charge of −1 the defect has the localised hole. 74% of its orbital is on one O, with 8% on another O nearby. The first O's 3 bonds to In, of 2.08 to 2.13 Å, lengthen by between 0.08 and 0.14 Å, and its bond to Na, of 2.39 Å, lengthens by 0.13 Å.", "At a charge of −1 the defect can capture an electron from the conduction-band bottom, which frees 1.01 eV. The atoms then move, by 2.5 amu^½ Å in mass-weighted distance, and give 0.85 eV to phonons, so the emission peaks at 0.17 eV. Of that relaxation, 0.27 eV is the correction for the cell's size, mostly for the ions' polarisation beyond it. The motion and its forces are only those within the cell. By the forces that set off that motion, the phonons' mean energy is 45 meV, and so the Huang–Rhys factor is 19. That makes the band 0.46 eV wide at half its height in the cold, and 0.55 eV at 300 K. The two states' parabolas cross 0.01 eV up, which is the classical barrier to capture without light. Any error in HSE06's gap passes into these energies. Stiff modes rule the phonons' mean energy, so the Huang–Rhys factor is a lower bound. By these energies so much of what the capture frees goes to phonons that it would hardly give light, so its peak and width are only for information. In our tests in GaN, this method's emission peaks were 0.15 to 0.9 eV too low.", "At a charge of +1, r²SCAN's own state would be stable. It is left out, since this method can't put a further hole's energy on the same footing as the trapped first one's, so the defect may well turn positive.", "The levels on the other site are only for information, and are from r²SCAN's energies in the first supercell, counted from HSE06's valence-band top. On In1 it costs 0.14 eV more in mid-gap, and has (+1/−1) unsettled at 0.90 eV; (−1/−2) at 1.51 eV.", "These further numbers aren't settled. A state at a charge of +1 isn't counted, since this method can't put a further, loosely held hole on the same footing as the trapped first one. If it is counted, then by r²SCAN's own states, at +4, +2, +1, 0, −1 and −2, without the trapped one, (+1/0) lies 1.04 eV above the valence-band top.", "By this method a hole also traps itself in the perfect crystal, by 0.34 eV, so no more than the rest of its depth binds it to the defect.", "The charge −1 is stable by only 0.09 eV, which is within this method's error, so it may not be stable at all. This Na has no valence electron left to give once the defect's charge is −2, so at 0 the further holes are on the host's atoms. Only the nearest neighbours are listed, so longer bonds may be left out. An element's sites are numbered in the order in which the structure lists them. HSE06 often makes so wide a gap too narrow, by a few tenths of an eV or, in the widest, by over 2 eV, so levels may lie further from one edge or both than is given, and one just inside the true gap may be missed. The edges' error also passes into the formation energies of charged states, and of those with a shallow or localised carrier.", "The functionals r²SCAN, HSE06 and DD-RSH-CAM agree that this defect can turn negative (an acceptor level), but not on whether it can also turn positive (a donor level): in r²SCAN it is stable at a charge of 0, −1 and −2; in HSE06 at +2, +1, 0 and −2; in DD-RSH-CAM at +2, +1, 0, −1 and −2. A level counts here however deep it is, and needn't dope the crystal. In r²SCAN a state at a disputed charge isn't counted, so that difference may not be real. Further charges may be stable in each. Of the levels that can be compared, (+2/+1) differs most: HSE06 and DD-RSH-CAM put it 5% and 34% of the way up their gaps, and differ by 29% of the gap. These results aren't independent: each hybrid starts from r²SCAN's structures and spins and tries no other charge, and r²SCAN takes HSE06's band edges.", "Across a series of dopants on In's site in this crystal, r²SCAN and HSE06 mostly agree on the trend of the levels that both give as values. Among 13 dopants, 40 pairs of those levels have the same charges and lie at least 5% of the gap apart in some functional, and both put 38 of these pairs in the same order. That leaves out any level that one of them doesn't settle, on which they may agree less. On whether a dopant can turn positive, negative, both or neither anywhere in the gap, they agree for 12 of the 14 whose stable charges both give. DD-RSH-CAM has too few of those levels to be compared."]}, "run_times": {"this_property": ["Our DFT code, r²SCAN single point (40 atoms, 3×3×3 k-mesh): 7 s on 4 vCPUs (AMD EPYC).", "Our DFT code, HSE06 single point with band energies (40 atoms, 3×3×3 k-mesh, bands at 4 k-points): 1.7 min on 32 vCPUs (AMD EPYC).", "Our DFT code, r²SCAN single point with band energies (40 atoms, 32 k-points, bands at 4 k-points): 18 s on 4 vCPUs (AMD EPYC).", "Our DFT code, r²SCAN DFPT Γ-point phonons, permittivity and Born charges with their ground state (40 atoms, 3×3×3 k-mesh, further k-points of its own for the field's response): 2.6 min on 16 vCPUs (AMD EPYC).", "pydefect, finite-size charge corrections, 92 runs: 2 to 5 s each on 4 vCPUs, summing to 3.9 min.", "Its runs, timed or not, include those on the perfect crystal, and any on an element, but not those behind its hull of competing phases."]}}